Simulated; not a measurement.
{"formula": "Mn2Co2Pd2GaAl", "space_group": "P-4m2", "property": "magnetic moments under pressure", "method": {"name": "r²SCAN, from cells of slightly less and more volume with the shape and atoms relaxed, at 0 K", "program": "dft", "known_error": "In our tests of r²SCAN on three strongly magnetic metals, the net moment's fall with pressure was within 12% of the measured one in two of them, but three times too small in YFe₂, and in 29 crystals whose d ln m/d ln V was 1 or more, another meta-GGA found no magnetic order in half, and typically differed by a factor of two in the rest."}, "notes": ["The remaining notes are on the crystal's structure and ground state.", "r²SCAN puts the magnetic metals Cr, Fe and Co too low in energy beside many of their compounds, so one that has been made can seem unstable, most of all where that element is among its competing phases.", "r²SCAN can give a metal moments that are too large, or that the real one lacks, and can choose the wrong order."], "structure": {"cell": {"a": 4.217, "c": 5.951}, "sites": [["Mn", "1a", 0, 0, 0], ["Mn", "1c", 0.5, 0.5, 0.5], ["Co", "2g", 0, 0.5, 0.2497], ["Pd", "2g", 0, 0.5, 0.7478], ["Ga", "1b", 0.5, 0.5, 0], ["Al", "1d", 0, 0, 0.5]], "relaxed_in": "r²SCAN", "starting_structure": "a calculated one from the Open Quantum Materials Database"}, "values": {"log_moment_slope_with_log_volume": 0.49, "hydrostatic_bulk_modulus_GPa": 157}, "ground_state": {"method": "r²SCAN", "program": "dft", "energy_above_hull_meV_per_atom": 18, "magnetic_order": "ferromagnetic"}, "notes_on_the_results": {"notes": ["With 2% less and more volume (steps of 0.02 in ln V), and the shape and atoms relaxed, in the same magnetic order, the pressure changes by +3.29 and −2.97 GPa, which is a bulk modulus of 157 GPa. Each 1% of volume changes a by 0.34% and c by 0.32%.", "The integral of the spin density's size, which is 1.47 μB per atom, changes by −0.99% when squeezed and by +0.99% when stretched, so d ln m/d ln V is 0.49. The net moment changes by −0.075 and +0.078 μB per formula unit."]}, "run_times": {"this_property": ["r²SCAN relaxation in a fixed cell, 7 runs (8 atoms, 810 k-points, spin-polarised): from 14 s (1 step) to 33 s (2 steps) on 16 vCPUs, summing to 2.4 min."]}}